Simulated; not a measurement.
{"film": "amorphous In–Sn–Zn oxide (In:Sn:Zn = 3:1:2)", "atoms_in_a_cell": {"In": 30, "Sn": 10, "Zn": 20, "O": 85}, "method": "Plane-wave PAW calculations in our DFT code, on periodic amorphous cells of 52 to 72 metal atoms, which a learned potential quenched and r²SCAN relaxed. The other methods are single points there, and the nuclei are at rest. DD-PBE0 has 1/ε∞ of exact exchange, and HISS is a double range-separated hybrid. DD-RSH-CAM has Thomas and Fermi's range here, counting any filled outer d shells, which isn't fitted to ε(q) as the published method's is. In the gaps that share is 0.251 and that range 1.28 Å⁻¹, while for ε∞ DD-PBE0's share is 1.11 over r²SCAN's ε∞ of the cell. The structures are from the one k-point (¼, ¼, ¼), and the levels and masses from a 2×2×2 mesh that includes Γ. Permittivities are by perturbation theory, with the field on a shifted 2×2×2 mesh in r²SCAN, and at that one k-point in DD-PBE0, which lowered a hybrid's ε∞ by 1% in a cell of InGaZnO₄. The middle of the smooth cutoff is at 540 eV, or 510 in the hybrids and 570 in TASK, and the ageing's trials were at 330.", "film's_making": "The film is modelled by 6 cubic and periodic cells of 145 atoms, with no surface and no hydrogen of their own. They're fully oxidised (In at +3, Sn at +4, Zn at +2), so no cation dopes them, and they have no carriers. A learned potential cooled each from a melt, at 30 K/ps from 1,900 to 700 K, at no pressure. Its cations began mixed at random, and cells so small can't show whether they would separate. r²SCAN relaxed the cells to zero pressure, though a cube keeps a shear stress, mostly of 1 to 2 GPa, and aged them: it put a vacancy (neutral, and +2) or a proton at each O, or a hydride beside each metal atom, relaxed, undid that and relaxed again, and kept forms that were over 0.04 eV lower with no O–O or metal–metal bond. A wider search can still find lower ones. A sputtered or ALD film isn't made so, and its structure may differ.", "definitions": "The gap is from the highest filled level to the lowest empty one. The former is a localised tail state, so it isn't a Tauc gap. An edge's zero is the electrostatic potential within 0.5 Å of the O nuclei, less the free atom's, as a mean. It depends on the PAW datasets, so only changes between films in one method mean anything. Those aren't band offsets, since the zero moves with O's neighbours, as a core level does. The mass is the mean of three at the conduction band's minimum, with no carriers. The ions' part is harmonic and at fixed strain, and one soft mode can raise it greatly, so a film's is its cells' median. A metal atom is bonded to each O within 2.65 Å for In, 2.6 Å for Sn and 2.5 Å for Zn. The number of atoms that a state is spread over is the inverse of the sum of their shares' squares. Bragg strength is the mean of the three largest |⟨exp(ik·r)⟩|², and crystal-like atoms are counted by Steinhardt's q₆, each for the more ordered of the cations and the anions. A cell that passed 0.35 or 25% was dropped.", "known_errors": "The following tests are of the same methods in amorphous In–Ga–Zn oxides, and not in this film. In one cell of InGaZnO₄, Γ alone gave gaps within 0.05 eV (1.1%) of this mesh's in r²SCAN, TASK, HSE06, PBE0, DD-RSH-CAM and G₀W₀, and finer meshes raised r²SCAN's ε∞ by 0.4%. G₀W₀'s gap there, at Γ, was 21% wider from HSE06 than from r²SCAN. Before any ageing, eight cells of InGaZnO₄ that were three times as large had mean gaps at Γ 11 ± 4% narrower in r²SCAN and 7 ± 2% in HSE06 than eight of 168 atoms (with standard errors). So the gap isn't converged in size, probably since a larger cell holds a deeper tail state. In r²SCAN those cells were 1.3 ± 0.8% denser, and their mean bonds 0.1 to 0.2% longer. For ten cells drawn at random across the films, r²SCAN in VASP (at 600 eV, with its own PAW datasets) gave gaps at Γ 1.2 to 2.7% narrower than our DFT code's, and pressures of 0.8 to 1.1 GPa, which our DFT code's stiffnesses turn into 0.8 to 1.2% more volume. With harder datasets, at 750 eV and Γ alone, one of them had −0.6 GPa.", "lab_check": "Measured amorphous oxides with Sn, Si or Mg were compared with the nearest of our films, or with a mean of two. Films with W, Al, Hf or any other added cation weren't checked, nor were any masses, edges or permittivities. Four densities, of In–Si and In–Sn oxides, were 7.2% off in r²SCAN (root mean square), and their changes by 60% of the measured ones, which misses our bars of 5 and 50%. In–Si's three were 5 to 9% too high and In–Sn's 4% too low, but they were measured in different ways. With no bar set, ours were 16 and 21% denser than an ALD Sn–Zn oxide and SnO₂ from solution. The peaks of nine In–O, Sn–O and Zn–O bond lengths were 0.8% off (root mean square), within our bar of 2%. Against six measured gaps of oxides with Sn or Mg, HSE06's were 17 to 45% too narrow (31% on average), which misses our bar of 15%, r²SCAN's 63% and TASK's 36%, while DD-RSH-CAM's were on average 18% too wide. HISS's and DD-PBE0's were 12 and 15% off, either way (root mean squares). No method gave the changes from film to film better than guessing none, though the papers' ways of reading a gap differ by about as much as their films do. A measured gap is an extrapolated onset, which leaves out the tail states that set these.", "cell": 2, "structure_in_r²SCAN": {"cube's_side_Å": 12.2943, "positions_Å": ["In 11.893 11.708 12.053", "In 8.951 1.216 11.521", "In 1.275 10.235 9.145", "In 11.074 3.830 8.714", "In 4.712 12.263 3.748", "In 11.104 8.351 1.157", "In 10.929 5.179 0.279", "In 3.322 7.342 10.062", "In 7.893 4.049 9.927", "In 5.520 1.483 9.661", "In 6.609 10.029 7.382", "In 5.447 9.589 0.877", "In 7.554 2.462 4.575", "In 4.926 6.503 0.685", "In 1.403 1.003 3.681", "In 7.752 3.992 1.174", "In 4.708 3.096 2.505", "In 5.825 8.758 4.079", "In 10.878 1.947 2.225", "In 4.919 6.702 6.791", "In 4.478 3.669 11.627", "In 1.412 5.100 10.879", "In 11.882 7.199 4.052", "In 8.384 1.098 8.236", "In 3.463 12.293 0.832", "In 9.007 7.150 11.010", "In 9.038 8.639 5.430", "In 11.076 10.786 3.294", "In 2.191 9.787 2.782", "In 7.089 5.636 4.302", "Sn 3.288 12.275 7.172", "Sn 10.553 1.185 5.682", "Sn 8.330 6.561 7.907", "Sn 8.280 11.823 4.448", "Sn 2.146 1.196 10.529", "Sn 7.697 10.767 10.403", "Sn 3.297 6.515 3.992", "Sn 3.693 3.281 5.507", "Sn 0.310 9.671 6.290", "Sn 10.206 4.802 6.092", "Zn 1.402 5.946 6.929", "Zn 11.817 2.424 11.131", "Zn 0.897 2.603 6.678", "Zn 0.814 4.335 3.992", "Zn 3.491 9.509 5.793", "Zn 4.317 10.936 9.892", "Zn 9.905 5.116 3.050", "Zn 3.142 3.988 8.558", "Zn 6.239 3.851 7.089", "Zn 8.035 7.620 2.139", "Zn 1.976 9.245 11.998", "Zn 1.571 3.288 1.085", "Zn 10.104 10.850 7.639", "Zn 11.262 7.396 7.657", "Zn 6.196 8.006 9.967", "Zn 6.922 0.344 1.546", "Zn 1.510 6.640 1.447", "Zn 8.918 10.433 0.859", "Zn 12.144 0.655 8.434", "Zn 12.191 7.980 10.367", "O 8.622 4.296 4.912", "O 3.739 4.487 3.844", "O 0.790 5.048 0.624", "O 9.427 2.468 9.848", "O 4.147 11.482 5.575", "O 11.285 5.128 4.426", "O 8.315 1.034 6.020", "O 0.300 1.116 5.490", "O 5.507 10.449 2.910", "O 8.805 5.058 11.776", "O 5.989 10.077 9.452", "O 8.920 11.230 2.664", "O 8.163 5.697 2.425", "O 5.061 0.882 1.802", "O 6.074 7.886 1.897", "O 4.857 7.306 8.752", "O 11.091 6.485 2.082", "O 9.907 7.139 9.068", "O 3.587 5.494 11.331", "O 0.636 10.208 4.361", "O 1.597 7.323 11.254", "O 3.637 2.607 9.808", "O 7.972 1.857 0.908", "O 9.148 4.588 8.002", "O 9.649 1.717 3.920", "O 3.373 6.730 1.969", "O 10.069 3.773 1.629", "O 9.001 8.441 0.751", "O 0.361 7.680 5.940", "O 6.661 3.592 3.071", "O 10.197 11.529 5.140", "O 7.506 10.282 5.392", "O 5.688 2.804 5.544", "O 10.345 0.605 7.655", "O 0.970 8.569 1.563", "O 11.044 7.165 11.665", "O 11.042 10.420 1.175", "O 7.351 0.495 10.170", "O 0.460 8.355 8.577", "O 7.825 8.365 7.282", "O 11.793 5.389 7.379", "O 3.451 1.837 4.008", "O 4.992 8.050 11.582", "O 7.710 7.751 4.109", "O 7.892 8.791 10.539", "O 0.459 2.550 8.541", "O 8.307 11.131 8.353", "O 3.411 2.795 0.918", "O 2.906 1.894 6.842", "O 6.911 10.960 0.183", "O 3.395 8.659 4.033", "O 2.220 10.297 6.987", "O 9.400 11.414 11.380", "O 1.453 2.913 11.370", "O 9.609 6.700 6.219", "O 6.305 3.051 10.922", "O 6.924 2.622 8.374", "O 0.338 9.961 11.061", "O 2.969 6.697 6.010", "O 7.376 6.123 9.669", "O 10.884 1.349 0.189", "O 2.141 12.271 8.877", "O 0.638 2.833 2.744", "O 4.929 12.210 8.295", "O 6.815 0.622 3.684", "O 10.609 9.262 6.678", "O 1.340 6.186 3.502", "O 2.999 9.551 10.108", "O 11.597 4.355 10.679", "O 4.316 4.449 7.128", "O 5.246 8.860 6.232", "O 12.133 11.046 7.788", "O 1.620 0.249 0.003", "O 1.727 4.042 5.704", "O 12.012 0.254 2.681", "O 2.077 5.540 8.906", "O 4.067 0.286 11.029", "O 5.677 4.589 0.876", "O 2.684 11.826 2.867", "O 10.867 2.983 6.515", "O 0.033 0.656 10.348", "O 3.364 10.106 0.846", "O 10.499 8.740 3.710", "O 5.279 6.655 4.518", "O 6.828 5.696 6.680"], "greatest_shear_stress_from_being_held_cubic_GPa": 3.1}, "network_in_r²SCAN": {"percent_of_atoms_by_their_number_of_bonds": {"In": {"5": 37, "6": 60, "7": 3}, "Sn": {"5": 30, "6": 70}, "Zn": {"3": 5, "4": 55, "5": 35, "6": 5}, "O": {"3": 29, "4": 71}}, "bonds'_quartiles_Å": {"In–O": [2.116, 2.17, 2.252], "Sn–O": [2.033, 2.056, 2.123], "Zn–O": [1.949, 1.994, 2.095]}, "percent_of_linked_polyhedra_that_share": {"a corner": 71, "an edge": 29, "a face": 1}, "radius_of_a_cell's_widest_void_to_the_nuclei_Å": 2.5, "Bragg_strength": 0.2, "percent_of_crystal-like_atoms": 8, "mean_Bader_charges_e": {"In": 1.94, "Sn": 2.52, "Zn": 1.31, "O": -1.29}}, "edge_states_in_HSE06": {"highest_filled": {"atoms_that_it_is_spread_over": 15, "percent_on": {"In": 3, "Sn": 1, "Zn": 11, "O": 86}}, "lowest_empty": {"atoms_that_it_is_spread_over": 131, "percent_on": {"In": 28, "Sn": 8, "Zn": 12, "O": 51}}}, "warnings_on_these_values": ["permittivities: soft_polar_mode", "DD-PBE0's ε∞: coarse_field_mesh"], "values": {"gap, in eV": {"r²SCAN": 1.05, "TASK": 1.93, "HSE06": 2.12, "HISS": 3.04, "DD-PBE0": 2.82, "DD-RSH-CAM": 3.64}, "valence edge against a reference at the O atoms, in eV": {"r²SCAN": -10.25, "TASK": -10.76, "HSE06": -11.06, "HISS": -12.09, "DD-PBE0": -11.48, "DD-RSH-CAM": -12.33}, "conduction edge against a reference at the O atoms, in eV": {"r²SCAN": -9.19, "TASK": -8.83, "HSE06": -8.94, "HISS": -9.05, "DD-PBE0": -8.66, "DD-RSH-CAM": -8.69}, "electron's effective mass, in m₀": {"r²SCAN": 0.2, "TASK": 0.252, "HSE06": 0.225}, "optical permittivity ε∞": {"r²SCAN": 4.45, "DD-PBE0": 3.97}, "ions' part of the static permittivity": {"r²SCAN": 10.7}, "density, in g/cm³": {"r²SCAN": 6.52}, "mean In–O bond, in Å": {"r²SCAN": 2.194}, "mean Sn–O bond, in Å": {"r²SCAN": 2.075}, "mean Zn–O bond, in Å": {"r²SCAN": 2.033}, "mean number of bonds of In": {"r²SCAN": 5.67}, "mean number of bonds of Sn": {"r²SCAN": 5.7}, "mean number of bonds of Zn": {"r²SCAN": 4.4}, "mean number of bonds of O": {"r²SCAN": 3.71}}, "ageing_in_r²SCAN": {"trials": 315, "distinct_lower_forms_found,_summed_over_their_rounds": 0, "lower_forms_taken": 0, "each_cell's_fall_in_energy_eV": [0.0], "like_trials_afterwards_at_random_sites": 24, "falls_of_over_0.04_eV_in_those": []}, "note_on_the_runs": "A run of the ageing, or of its test, holds up to about 50 relaxations, of which only the longest gives the steps and atoms below. A figure in a warning there is one run's.", "run_times": ["anneals by molecular dynamics, and relaxations with a learned potential, and not DFT, 3 runs (145 atoms): 66 to 421 s each on one shared H100.", "r²SCAN relaxation of the atoms and the volume, in our DFT code (145 atoms): 31 s on 16 vCPUs (AMD EPYC).", "rough r²SCAN relaxations that age the cell, in our DFT code, 105 runs (144 to 146 atoms): 171 to 2,493 s each on 8 vCPUs (AMD EPYC, Intel Xeon).", "permittivities by perturbation theory, in r²SCAN and then DD-PBE0, in our DFT code (145 atoms): 70 s on one H100.", "single points in r²SCAN, TASK, HSE06, HISS, DD-PBE0, DD-RSH-CAM, with the search for lower states, in our DFT code (145 atoms): 149 s on one H100.", "effective masses by perturbation theory, in r²SCAN, TASK and HSE06, in our DFT code (145 atoms): 30 s on one H100.", "r²SCAN relaxations that test the cell's ageing, in our DFT code (144 atoms): 3,629 s on 16 vCPUs (Intel Xeon)."]}